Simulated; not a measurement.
{"formula": "C10H12IN5O3", "space_group": "P2_1", "property": "band gap", "method": {"name": "HSE06, without phonons or spin–orbit coupling, but for the values that name the coupling", "program": "dft", "known_error": "In our tests on crystals of molecules or rare-gas atoms, HSE06's gap was 2 to 4.6 eV narrower than our G₀W₀'s and 3.8 narrower than one measured band gap, though 0.3 above one edge of absorption."}, "notes": ["HSE06's band edges were sought on its k-mesh, at points where the ground state's bands lie at or near their edges, and where its own levels pointed to a narrower gap. So a place that symmetry doesn't fix is usually taken from those bands, and is only rough.", "The change that spin–orbit coupling makes to the gap is from HSE06 made self-consistent with it.", "Coordinates of k are in the reciprocal axes of the conventional cell."], "structure": {"cell": {"a": 9.127, "b": 7.032, "c": 9.678, "beta": 110.14}, "sites": [["C", "2a", 0.0213, 0, 0.1892], ["C", "2a", 0.0274, 0.5664, 0.3086], ["C", "2a", 0.1157, 0.0613, 0.3447], ["C", "2a", 0.1392, 0.7246, 0.307], ["C", "2a", 0.1595, 0.873, 0.4296], ["C", "2a", 0.2651, 0.4453, 0.9538], ["C", "2a", 0.3413, 0.4376, 0.7592], ["C", "2a", 0.3985, 0.4237, 0.9146], ["C", "2a", 0.4052, 0.4187, 0.1906], ["C", "2a", 0.456, 0.9097, 0.9694], ["H", "2a", 0.0254, 0.096, 0.1022], ["H", "2a", 0.0542, 0.1595, 0.3921], ["H", "2a", 0.0855, 0.1248, 0.6955], ["H", "2a", 0.0784, 0.4919, 0.4143], ["H", "2a", 0.0794, 0.8417, 0.4886], ["H", "2a", 0.0883, 0.4404, 0.1532], ["H", "2a", 0.2224, 0.129, 0.3425], ["H", "2a", 0.2527, 0.663, 0.3188], ["H", "2a", 0.2148, 0.9006, 0.9078], ["H", "2a", 0.3228, 0.8878, 0.6319], ["H", "2a", 0.3161, 0.8973, 0.0942], ["H", "2a", 0.4121, 0.4109, 0.3047], ["O", "2a", -0.001, 0.4394, 0.1884], ["O", "2a", 0.0887, 0.8256, 0.1687], ["O", "2a", 0.315, 0.8714, 0.529], ["N", "2a", 0.1432, 0.4751, 0.8279], ["N", "2a", 0.1899, 0.4679, 0.7078], ["N", "2a", 0.2627, 0.4387, 0.0918], ["N", "2a", 0.32, 0.901, 0.9912], ["N", "2a", 0.4576, 0.9076, 0.8302], ["I", "2a", 0.4686, 0.4101, 0.6201]], "relaxed_in": "r²SCAN+rVV10", "starting_structure": "a measured one from the Crystallography Open Database"}, "values": {"band_gap_eV": 4.32, "gap_type": "indirect, but nearly direct", "valence_top_at": "zone-boundary point k = (0, 0, 0.5)", "conduction_bottom_at": "near k = (0, 0.33, 0.5)", "least_direct_gap_eV": 4.33, "least_direct_gap_at": "zone-boundary point k = (0, 0, 0.5)", "band_gap_with_spin_orbit_eV": 4.29, "least_direct_gap_with_spin_orbit_eV": 4.3}, "ground_state": {"method": "r²SCAN+rVV10", "program": "dft", "energy_above_hull_meV_per_atom": 267, "band_gap_eV": 3.51, "band_gap_with_spin_orbit_eV": 3.48, "magnetic_order": "none"}, "notes_on_the_results": {"notes": ["At their nearest, the two edges' k-points lie 0.30 Å⁻¹ apart.", "The remaining notes are on the crystal's structure and ground state.", "Its volume ends 6% smaller than in the measured structure from which it began. The calculation leaves out thermal and zero-point expansion."]}, "run_times": {"this_property": ["HSE06 single point with band energies, 2 runs (62 atoms): 53 s (8 k-points, bands at 3 k-points) and 54 s (12 k-points, bands at 7 k-points) on 16 vCPUs (Intel Xeon).", "HSE06+SOC single point with band energies (62 atoms, 8 k-points, bands at 3 k-points): 7.7 min on 32 vCPUs (Intel Xeon).", "Together these used 4.6 vCPU-hours."]}}